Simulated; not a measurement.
{"formula": "BaCaPd4", "space_group": "F-43m", "property": "relaxed structure and formation energy", "method": {"name": "r²SCAN", "program": "dft", "known_error": "On alloys and other crystals with few anions or none in our tests, it missed measured formation enthalpies by 0.05 eV per atom and volumes by 1.5% on average."}, "notes": ["A learned potential took the relaxation's first steps, and DFT finished it. No distortion of lower symmetry was looked for, except any that an order of spins or orbitals brings, so the crystal may be unstable against one.", "The hull is built from a list of measured and predicted phases of these elements, in the same method. Most of those were relaxed by a learned potential and then loosely by DFT, which in a few left the potential's cell as it was.", "In our tests the cohesive energies of 22 transition metals missed by 0.4 eV per atom on average, and a compound carries its elements' errors in proportion.", "The states at the Fermi level are averaged over about 0.1 eV.", "Our list of phases has no other structure of this formula, so none was compared."], "values": {"formation_energy_eV_per_atom": -0.635, "energy_above_hull_meV_per_atom": 47, "cohesive_energy_eV_per_atom": 4.06, "band_gap_eV": 0.0, "states_at_fermi_level_per_eV_per_atom": 0.31, "unenhanced_sommerfeld_coefficient_mJ_per_K2_per_mol_of_atoms": 0.74, "density_g_per_cm3": 8.26, "volume_Å3_per_atom": 20.2, "magnetic_order": "none", "dimensions_of_bonding": 3, "is_polar": false, "nearest_neighbours_Å": {"Pd–Pd": 2.76, "Ba–Pd": 3.26, "Ca–Pd": 3.26}, "neighbours": {"Ba": "12 Pd at 3.26 Å and 4 Ca at 3.40 Å", "Ca": "12 Pd at 3.26 Å and 4 Ba at 3.40 Å", "Pd": "6 Pd (3 at 2.76 and 3 at 2.79 Å), 3 Ca at 3.26 Å and 3 Ba at 3.26 Å [icosahedron]"}, "lowest_mixture_of_other_formulas": [{"formula": "BaPd2", "space_group": "Fd-3m", "share_of_atoms": 0.5, "formation_energy_eV_per_atom": -0.648, "structure_is_from": "the Materials Project"}, {"formula": "CaPd2", "space_group": "Fd-3m", "share_of_atoms": 0.5, "formation_energy_eV_per_atom": -0.716, "structure_is_from": "the Materials Project"}], "energy_above_that_mixture_meV_per_atom": 47}, "structure": {"cell": {"a": 7.856}, "sites": [["Ba", "4a", 0, 0, 0], ["Ca", "4c", 0.25, 0.25, 0.25], ["Pd", "16e", 0.6244, 0.6244, 0.6244]], "relaxed_in": "r²SCAN", "before_relaxation": {"source": "a calculated one from the Alexandria database", "space_group": "F-43m", "cell": {"a": 7.938}, "sites": [["Ba", "4a", 0, 0, 0], ["Ca", "4c", 0.25, 0.25, 0.25], ["Pd", "16e", 0.6244, 0.6244, 0.6244]]}}, "notes_on_the_results": {"notes": ["The formation energy is relative to bcc Ba, fcc Ca and fcc Pd (ferromagnetic in r²SCAN, unlike the real metal; the moments lower it by about 10 meV per atom).", "No lower state came from starting with parallel spins."]}, "run_times": {"relaxation_and_ground_state": ["The learned potential PET-MAD, first guess at the structure, which DFT may not use (6 atoms): 18 s on 4 vCPUs (AMD EPYC).", "r²SCAN single point, 5 runs (6 atoms): from 3 s (7×7×7 k-mesh, light settings) to 20 s (7×7×7 k-mesh, spin-polarised, light settings) on 4 vCPUs, summing to 58 s.", "r²SCAN relaxation (6 atoms, 7×7×7 k-mesh, 4 steps): 34 s on 4 vCPUs (Intel Xeon).", "r²SCAN single point with band energies (6 atoms, 7×7×7 k-mesh, bands at 72 k-points): 9 s on 4 vCPUs (AMD EPYC).", "Together these used 7.9 vCPU-minutes."]}}